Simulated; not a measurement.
{"formula": "Y3Zr3IrTe2", "space_group": "P-62m", "property": "Bader charges", "method": {"name": "r²SCAN, with Bader's analysis of the density", "program": "our DFT code", "known_error": "In our tests on over 100 crystals, our DFT code's and VASP's mean charges of an element differed by 0.01 e in the median, and by about 0.3 e at most, in perchlorates, where our DFT code's match a calculation with all the electrons."}, "notes": ["A Bader charge is not an oxidation state: in a salt it's usually smaller, and in an alloy it also counts how the atoms share the space.", "Our own script averages the atoms' charges, and gives any maximum of the density on a bond between two like atoms of a non-metal or metalloid to those atoms.", "Electrons between the atoms, as in an electride, count as an atom's unless the density has a maximum there.", "The values leave out spin–orbit coupling."], "structure": {"cell": {"a": 8.09, "c": 3.886}, "sites": [["Y", "3f", 0.3991, 0, 0], ["Zr", "3g", 0.7649, 0, 0.5], ["Ir", "1a", 0, 0, 0], ["Te", "2d", "1/3", "2/3", 0.5]], "relaxed_in": "r²SCAN", "starting_structure": "a calculated one from the Open Quantum Materials Database"}, "values": {"mean_charges_e": {"Y": 1.4, "Zr": 0.8, "Ir": -3.09, "Te": -1.76}, "mean_basin_volumes_Å3": {"Y": 17.6, "Zr": 21.0, "Ir": 32.9, "Te": 35.8}}, "ground_state": {"method": "r²SCAN", "program": "our DFT code", "energy_above_hull_meV_per_atom": 70, "magnetic_order": "none"}, "run_times": {"this_property": ["Our DFT code, r²SCAN single point with Bader charges (9 atoms, 468 k-points): 42 s on 4 vCPUs (AMD EPYC)."]}}